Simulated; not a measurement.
{"material": "amorphous Si₇₀N₃₀ at 2.268 g/cm³", "family": "covalent amorphous films", "design": {"base": "Si", "second": "N", "second_percent": 30, "third": null, "third_percent": 0, "fourth": null, "fourth_percent": 0, "packing": 87}, "nominal_atomic_percent": {"N": 30.0, "Si": 70.0}, "method": "One cell of this glass, which learned potentials quenched from the melt and DFT then relaxed. One cell's values scatter about the glass's. Springs hindered gas molecules from forming while it was hot, and where there is Si they also hinder any O from bonding to C or H. The density is an input. So fast a quench leaves far more dangling bonds than a real film has, and the composition may really crystallise or unmix. VASP then calculated the cells in r²SCAN+rVV10 at one k-point, without spin. A cell counts as relaxed if no force is over 0.15 eV/Å. A learned potential proposes how the ions follow a strain or a field, and directions in which it slides are pinned. That can leave one cell's modulus a fifth too high. The moduli are Voigt's averages, an upper bound. Neighbours are counted within 0.4 Å of the sum of their covalent radii but not across four-membered rings, and their means are over the atoms other than hydrogen. The mean bond length averages each kind of bond's median, and leaves out bonds to hydrogen. The formation energy is from the elements' crystals and molecules, whose runs had their own cutoff and k-meshes, with no correction. The electrons' responses are plain r²SCAN's. The spectrum is of independent electrons on a finer mesh, with the empty bands raised by HSE06's shift. The index is at 633 nm, from ε∞ in a finite field, with that spectrum's dispersion. A defect's absorption can pull a cell's index below √ε∞.", "check_against_measurements": {"summary": "Against measurements on deposited films, at their measured densities, this method's mean error, and its root-mean-square error in a change, were: Young's modulus 15% high and 31% (9 cases, and 4 with no value); index 31% high and 76% (10 cases, and 7 with no value); dielectric constant κ 4% low and 23% (13 cases, and 1 with no value). Over amorphous materials of all sorts, they were 1% high and 2% for 50 bond lengths, and 1% high and 13% for 53 coordination numbers. The index did no better than predicting no change. No formation energy or thermal conductivity was compared.", "properties": {"Young's modulus": {"bar": "missed, with an error in a change of 31%, against a bar of 22% and 143% for predicting no change", "least_change_taken_as_resolved": "37%"}, "dielectric constant κ": {"bar": "missed, with an error in a change of 23%, against a bar of 15% and 40% for predicting no change", "least_change_taken_as_resolved": "27%"}, "mean bond length": {"bar": "missed, with an error in a change of 2.7% among films, against a bar of 2% and 22% for predicting no change", "least_change_taken_as_resolved": "4%"}, "mean coordination number": {"bar": "missed, with an error in a change of 13% (15% among films), against a bar of 10% and 69% for predicting no change", "least_change_taken_as_resolved": "17%"}}, "failed": {"refractive index": "an error in a change of 76%, against a bar of 3.5% and 18% for predicting no change"}}, "atoms_in_the_cell": {"N": 30, "Si": 70}, "density_g_per_cm3": 2.268, "youngs_modulus_gpa": 121.062, "mean_coordination": 3.64, "mean_bond_length_angstrom": 2.074, "formation_energy_ev_per_atom": -0.33, "pressure_gpa": -3.151, "bulk_modulus_gpa": 73.271, "shear_modulus_gpa": 49.428, "failures": [], "structure_from_the_learned_potential": {"cubic_cell_side_angstrom": 12.044, "positions_angstrom": {"N": [[9.25, 5.433, 1.32], [6.983, 7.696, 7.837], [1.316, 2.298, 10.051], [11.475, 9.896, 0.581], [3.243, 3.822, 11.282], [2.025, 8.761, 0.526], [1.64, 5.939, 0.211], [10.508, 11.028, 10.249], [0.376, 8.368, 2.727], [11.065, 5.044, 11.049], [3.441, 4.684, 4.257], [9.594, 8.171, 2.186], [8.237, 10.051, 8.81], [10.74, 8.719, 4.94], [3.446, 0.984, 11.477], [3.128, 4.105, 1.913], [10.528, 8.469, 9.308], [6.29, 8.522, 10.405], [0.97, 9.687, 10.141], [0.852, 6.956, 9.875], [8.453, 6.47, 10.77], [5.979, 5.133, 11.441], [4.332, 7.242, 0.11], [2.856, 6.871, 2.444], [5.416, 5.873, 2.347], [7.125, 7.352, 0.866], [10.968, 7.25, 0.006], [0.092, 8.093, 7.455], [8.922, 9.109, 11.527], [0.758, 0.06, 11.508]], "Si": [[10.71, 4.172, 9.584], [7.653, 7.948, 11.382], [6.313, 6.09, 8.109], [10.155, 0.674, 9.956], [5.716, 6.331, 0.689], [6.814, 11.153, 5.805], [8.445, 3.352, 9.651], [7.689, 3.221, 5.312], [1.212, 6.71, 6.892], [8.722, 10.857, 7.213], [3.779, 5.459, 2.767], [9.305, 2.623, 3.539], [0.21, 6.332, 11.351], [2.132, 4.276, 0.515], [11.997, 4.98, 5.957], [6.49, 6.661, 3.544], [9.487, 9.682, 9.96], [0.923, 1.784, 2.759], [0.84, 9.555, 1.575], [4.031, 1.549, 4.773], [8.824, 3.188, 7.353], [10.25, 8.686, 0.601], [2.531, 9.596, 11.094], [3.951, 9.697, 5.668], [6.497, 5.379, 5.61], [9.803, 5.973, 11.781], [9.416, 8.846, 6.09], [4.125, 6.3, 9.033], [7.296, 5.278, 10.241], [6.729, 9.134, 8.781], [4.604, 4.525, 10.477], [5.133, 0.518, 11.355], [2.833, 11.514, 4.522], [2.408, 11.792, 12.04], [4.526, 8.073, 10.604], [0.079, 3.047, 0.941], [11.637, 5.642, 3.729], [0.058, 1.598, 11.063], [10.347, 7.633, 7.785], [2.276, 8.041, 5.391], [3.627, 2.895, 6.728], [11.926, 1.224, 6.504], [6.388, 1.243, 4.697], [1.819, 5.841, 8.914], [8.378, 6.86, 2.045], [5.339, 10.7, 7.6], [6.837, 1.345, 0.542], [2.99, 2.315, 10.465], [0.213, 8.425, 9.268], [2.889, 3.174, 3.397], [6.0, 9.01, 4.697], [1.214, 3.108, 6.771], [2.716, 7.224, 0.777], [9.898, 0.988, 7.622], [1.454, 7.151, 3.4], [0.831, 3.582, 8.986], [10.385, 4.312, 2.166], [5.903, 0.565, 9.158], [1.929, 11.622, 2.306], [4.681, 2.581, 8.876], [7.598, 1.268, 2.661], [0.568, 11.41, 5.367], [10.863, 7.896, 3.395], [7.93, 1.252, 10.487], [11.93, 10.691, 11.126], [4.073, 5.039, 5.839], [10.239, 5.207, 7.509], [11.26, 1.297, 4.276], [7.331, 7.765, 6.128], [0.197, 9.102, 5.84]]}}, "structure_relaxed_by_dft": {"cubic_cell_side_angstrom": 12.044, "positions_angstrom": {"N": [[9.264, 5.425, 1.32], [6.98, 7.709, 7.859], [1.344, 2.265, 10.028], [11.476, 9.897, 0.584], [3.252, 3.806, 11.274], [2.023, 8.757, 0.537], [1.638, 5.934, 0.197], [10.511, 11.032, 10.247], [0.364, 8.353, 2.726], [11.064, 5.044, 11.057], [3.444, 4.676, 4.248], [9.586, 8.154, 2.187], [8.233, 10.074, 8.802], [10.734, 8.715, 4.951], [3.452, 0.948, 11.445], [3.103, 4.098, 1.91], [10.501, 8.478, 9.301], [6.273, 8.512, 10.396], [0.966, 9.683, 10.143], [0.812, 6.956, 9.87], [8.449, 6.481, 10.783], [5.991, 5.115, 11.446], [4.323, 7.209, 0.09], [2.847, 6.859, 2.439], [5.405, 5.864, 2.333], [7.118, 7.337, 0.857], [10.958, 7.26, 0.002], [0.067, 8.09, 7.449], [8.912, 9.115, 11.528], [0.759, 0.057, 11.529]], "Si": [[10.737, 4.165, 9.596], [7.638, 7.959, 11.38], [6.312, 6.103, 8.158], [10.161, 0.685, 9.975], [5.713, 6.313, 0.676], [6.805, 11.196, 5.813], [8.472, 3.351, 9.661], [7.689, 3.234, 5.302], [1.219, 6.722, 6.884], [8.734, 10.899, 7.218], [3.773, 5.448, 2.754], [9.279, 2.574, 3.509], [0.2, 6.342, 11.358], [2.129, 4.266, 0.494], [12.042, 4.986, 5.942], [6.467, 6.645, 3.522], [9.475, 9.698, 9.962], [0.946, 1.754, 2.75], [0.832, 9.552, 1.587], [4.049, 1.559, 4.767], [8.82, 3.199, 7.348], [10.24, 8.695, 0.602], [2.522, 9.59, 11.097], [3.951, 9.748, 5.702], [6.533, 5.437, 5.613], [9.803, 5.975, 11.779], [9.41, 8.853, 6.096], [4.1, 6.281, 9.003], [7.314, 5.266, 10.259], [6.712, 9.166, 8.778], [4.614, 4.521, 10.467], [5.121, 0.339, 11.431], [2.816, 11.541, 4.527], [2.418, 11.778, 12.027], [4.521, 8.046, 10.589], [0.093, 3.031, 0.934], [11.627, 5.642, 3.735], [0.086, 1.591, 11.063], [10.311, 7.618, 7.793], [2.279, 8.063, 5.401], [3.645, 2.921, 6.715], [11.93, 1.294, 6.469], [6.403, 1.265, 4.638], [1.783, 5.834, 8.925], [8.366, 6.843, 2.03], [5.326, 10.775, 7.631], [6.806, 1.393, 0.53], [3.029, 2.284, 10.448], [0.184, 8.43, 9.27], [2.893, 3.163, 3.393], [6.011, 9.06, 4.736], [1.256, 3.134, 6.77], [2.709, 7.217, 0.773], [9.942, 1.023, 7.65], [1.454, 7.142, 3.416], [0.847, 3.574, 8.99], [10.396, 4.299, 2.164], [5.925, 0.653, 9.276], [1.95, 11.6, 2.284], [4.69, 2.605, 8.839], [7.657, 1.096, 2.612], [0.539, 11.437, 5.371], [10.853, 7.893, 3.402], [7.954, 1.271, 10.547], [11.928, 10.692, 11.126], [4.035, 5.101, 5.826], [10.283, 5.173, 7.51], [11.257, 1.268, 4.249], [7.319, 7.743, 6.142], [0.197, 9.125, 5.844]]}}, "run_times": ["melt and quenches on learned NEPs in LAMMPS, and an anneal on PET-MAD-S 1.6, 6 runs (100 atoms): 3,555 to 4,152 s each on 4 vCPUs (AMD EPYC).", "r²SCAN+rVV10 relaxation in VASP, 6 runs (100 atoms): 498 to 1,615 s each on 16 vCPUs (AMD EPYC, Intel Xeon).", "r²SCAN response to a field in VASP, 3 runs (100 atoms): 1,474 to 1,854 s each on 16 vCPUs (AMD EPYC).", "r²SCAN response to a field in VASP (again, by damped steps, as the Born charges had missed their sum rule) (100 atoms): 4,350 s on 16 vCPUs (Intel Xeon).", "r²SCAN+rVV10 force constants in VASP, 3 runs (100 atoms): 439 to 1,104 s each on 16 vCPUs (AMD EPYC, Intel Xeon).", "r²SCAN+rVV10 elastic constants in VASP, 6 runs (100 atoms): 994 to 1,419 s each on 16 vCPUs (AMD EPYC, Intel Xeon).", "HSE06 levels in VASP, 4 runs (100 atoms): 92 to 239 s each on 16 vCPUs (AMD EPYC).", "r²SCAN optical spectrum in VASP, 4 runs (100 atoms): 494 to 1,106 s each on 16 vCPUs (AMD EPYC, Intel Xeon).", "r²SCAN response to a field in VASP, with no result: 65 s on 16 vCPUs (AMD EPYC)."]}